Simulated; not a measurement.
{"formula": "Gd2AuAl6Si4", "space_group": "R-3m", "property": "plasma frequency and Fermi velocity", "method": {"name": "r²SCAN", "program": "The DFT code and BoltzTraP2 26.3.1", "known_error": "In our tests on 28 metals, its plasma frequencies missed the measured ones by 13% in the median and were mostly too high, most of all in the magnets Fe and FeSn, at 1.7 and 2.6 times the measured."}, "notes": ["BoltzTraP2 interpolated the bands from 612 irreducible k-points. The sums over the Fermi surface are at 300 K, without spin–orbit coupling. The plasma frequency is Drude's, unscreened. All electrons are taken to have one mean free path λ, which isn't calculated. Correlations that make electrons heavier are left out.", "These are the figures of the magnetic order that is given, and can change much with that order.", "The remaining notes are on the crystal's structure and ground state.", "r²SCAN can choose the wrong magnetic order in a metal."], "caution": "The crystal's structure or ground state is in some doubt; see the notes after the results.", "structure": {"cell": {"a": 4.185, "c": 50.895}, "sites": [["Gd", "6c", 0, 0, 0.4341], ["Au", "3a", 0, 0, 0], ["Al", "6c", 0, 0, 0.051], ["Al", "6c", 0, 0, 0.1851], ["Al", "6c", 0, 0, 0.3172], ["Si", "6c", 0, 0, 0.1354], ["Si", "6c", 0, 0, 0.2668]], "relaxed_in": "r²SCAN", "starting_structure": "a measured one from the Crystallography Open Database"}, "values": {"plasma_frequency_eV": 3.95, "rms_fermi_velocity_1e5_m_per_s": 7.01, "resistivity_times_mean_free_path_1e-16_ohm_m2": 23.1, "lowest_plasma_frequency_eV": 1.48, "highest_plasma_frequency_eV": 4.72, "resistivity_times_mean_free_path_along_best_axis_1e-16_ohm_m2": 16.3, "resistivity_times_mean_free_path_along_worst_axis_1e-16_ohm_m2": 138, "spin_polarisation_of_current_percent": 5}, "ground_state": {"method": "r²SCAN", "program": "dft", "energy_above_hull_meV_per_atom": 0, "magnetic_order": "ferromagnetic", "kind_of_order_is_decided_in_this_method": false}, "notes_on_the_results": {"notes": ["The plasma frequency is 4.72 eV in the ab plane and 1.48 along c, with a root mean square of 3.95.", "The resistivity times λ is 16.3 × 10⁻¹⁶ Ω m² in the ab plane and 138 along c, with a harmonic mean of 23.1.", "The mean plasma frequency is 2.87 eV for the majority spin and 2.71 eV for the minority spin, which add in squares. In these sums the two spins have 0.13 and 0.11 states per eV and atom, with root-mean-square velocities of 6.80 and 7.26 × 10⁵ m/s. With one relaxation time, the current's spin polarisation is 5%, in favour of the majority spin.", "The remaining notes are on the crystal's structure and ground state.", "The magnetic order is undecided, since the lowest states are too close to rank with confidence."]}, "run_times": {"this_property": ["r²SCAN single point with band energies, 8 runs (13 atoms, 361 k-points, spin-polarised): from 14 s (bands at 40 k-points) to 49 s (bands at 320 k-points) on 16 vCPUs (AMD EPYC), summing to 4.1 min.", "BoltzTraP2, band interpolation and Boltzmann transport, 4 runs (13 atoms, 12 bands): from 8 s (40 irreducible k-points) to 11 s (612 irreducible k-points) on 4 vCPUs (AMD EPYC), summing to 39 s.", "Together these used 69 vCPU-minutes."]}}